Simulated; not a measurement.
{"step": "Si–O + HF → Si–F + H–O", "site": "one of the stack's own Si–O bonds", "place": "0.8 Å into the amorphous SiO₂ from interface 1, strained Si₀.₇₅Ge₀.₂₅(001) under SiO₂", "stack": "SiO₂ on strained Si₀.₇₅Ge₀.₂₅(001)", "series": ["the reactions of one bond (at Si131–O190, one of the stack's own Si–O bonds) in a stack of SiO₂ on strained Si₀.₇₅Ge₀.₂₅(001), by the reagent", "the step X–Y + HF → X–F + H–Y (X and Y are the bond's own atoms), at the bonds of one interface in a stack of SiO₂ on strained Si₀.₇₅Ge₀.₂₅(001), at interface 1, strained Si₀.₇₅Ge₀.₂₅(001) under SiO₂"], "model": "The clean cell has 208 atoms and is 10.9 × 10.9 Å in the plane. It repeats 18 Å of Si₀.₇₅Ge₀.₂₅ and 12 Å of amorphous SiO₂, with no vacuum. In the plane the Si₀.₇₅Ge₀.₂₅ has r²SCAN's lattice constant of Si (a = 5.444 Å). The alloy is ordered, but its atoms that bond to the film's anions are all Si, and so are those that bear H. Its band edges are those of a 16-atom cell of another order, which in r²SCAN lay within 0.06 eV (about 10% of the gap) of the mean of six random 64-atom ones. The film is one small, fully bonded network of about 2.2 g/cm³, which stands in for the glass. The channel's atoms with one, two and three bonds to O number 2, 5 and 2 at interface 1, and 2, 5 and 0 at interface 2. The cell has the bonds of a model of SiO₂ on Si(001). That is one of 48 networks that were annealed by switching bonds under a model of springs, with six H atoms on chosen sorts of site. The learned potential PET-MAD relaxed the lowest, and r²SCAN chose among eight for a low energy, a clean gap, a small field in the channel and a usual density. The cell was aged until 47 anneals and pushes with PET-MAD proposed nothing that r²SCAN put 0.01 eV lower. r²SCAN then relaxed its atoms and its period. A real interface has many local structures, and this is only one. The disorder of so small a cell leaves a built-in field of about 0.5 V/nm in the film, in HSE06, which shifts its levels with depth. The alloy's order has two planes of pure Si and two of half Ge in turn, which a trend with depth will follow. The three planes beside interface 2 have no Ge.", "method": "Plane-wave PAW DFT in our DFT code, with waves that fade out about a cutoff of 510 eV and end at 561, the one k-point (¼, ¼, ¼) and 0.01 eV of Gaussian smearing. A model of springs sketched routes for this step, with its possible partners and the sides from which they meet. PET-MAD and another learned potential followed those, and proposed 4 routes. The meta-GGA r²SCAN took a single point at each one's top, and relaxed the ends of each, with all atoms free in a fixed lattice. It ran a climbing-image nudged elastic band of five inner images on 2 of them, and the one with about the lowest top is given, with a preference for the named bonds and for low ends. The screened hybrid HSE06 then relaxed that route's ends and band again. The values in the double range-separated hybrid HISS are single points on HSE06's structures. The values in r²SCAN+rVV10 and the GGA RPBE are single points on r²SCAN's structures. The periodic images of each stage's fitted dipole are removed by this study's own model of layered dielectrics. Every functional's start, top and end were solved with a search for lower electronic states. This is one step at one site of one model, and another mechanism can be lower. The energies have no vibrations, tunnelling or temperature.", "known_errors": "Against 10 measured activation energies of H₂'s reaction with dangling bonds and of the H's loss, with zero-point terms, HSE06 was 0.35 eV off on average (16% of their size). That missed our marks, but beat predicting no change between like cases. The others' mean misses were: HISS 0.36 eV (17%), r²SCAN 0.39 eV (18%). At the Si and Ge of a channel, its barriers counted from H₂ in the gas were on average 0.33 eV too low (21%), and its energies to free an H atom 0.48 eV too high (18%). Some of the measured barriers count from H₂ dissolved in the oxide, which could move that first error by 0.1 eV (6%) either way. Those are all in Si, SiGe, SiC or SiO₂, and no other material's, passivant's or step's energy was checked. In 162 cases drawn at random, a wider search from another seed found a top over 0.1 eV lower in r²SCAN for 11, by up to 1.05 eV (65% of its barrier). In 124 cases, VASP's r²SCAN barrier on the same structures differed by 0.01 eV on average (0.9%).", "conventions": "The reaction energy is the end's less the start's. Each is this route's own local minimum, with the reactants or the products side by side, and their lowest form can lie well under it. Atoms keep their numbers in the clean stack, but for added ones and the site's own H, which follow those, and z runs across the layers. Each near atom is given in one periodic image, so a bond may cross the cell's edge. An IAO charge is an atom's charge in our DFT code's intrinsic atomic orbitals.", "bonds_in_HSE06": {"broken": ["Si131–O190", "F209–H210"], "formed": ["Si131–F209", "O190–H210"]}, "barrier_eV": {"HSE06": 1.69, "HISS": 1.78, "r²SCAN": 1.71, "r²SCAN+rVV10": 1.72, "RPBE": 1.64}, "reverse_barrier_eV": {"HSE06": 0.37, "HISS": 0.4, "r²SCAN": 0.38, "r²SCAN+rVV10": 0.4, "RPBE": 0.3}, "reaction_energy_eV": {"HSE06": 1.33, "HISS": 1.38, "r²SCAN": 1.33, "r²SCAN+rVV10": 1.32, "RPBE": 1.34}, "eV over the neutral site alone and HF in the gas": {"start": {"HSE06": -0.01, "HISS": -0.08, "r²SCAN": -0.21, "r²SCAN+rVV10": -0.36, "RPBE": 0.35}, "top": {"HSE06": 1.68, "HISS": 1.7, "r²SCAN": 1.51, "r²SCAN+rVV10": 1.36, "RPBE": 1.99}, "end": {"HSE06": 1.32, "HISS": 1.3, "r²SCAN": 1.12, "r²SCAN+rVV10": 0.96, "RPBE": 1.69}}, "agreement_of_the_functionals": {"spread_of_the_barrier": "0.14 eV, or 8% of HSE06's barrier", "all_give_the_reaction_energy_one_sign": true}, "paths": {"HSE06": {"distance_along_it_angstrom": [0.0, 0.79, 2.27, 3.48, 4.46, 5.11, 6.59], "uncorrected_energy_eV": [0.0, 0.11, 0.57, 1.69, 1.45, 1.4, 1.33], "lengths_angstrom": {"Si131–O190": [1.61, 1.61, 1.63, 1.78, 1.9, 1.97, 2.83], "Si131–F209": [3.63, 3.21, 2.71, 1.86, 1.66, 1.65, 1.6], "O190–H210": [2.76, 2.67, 1.98, 1.1, 0.98, 0.97, 0.96], "F209–H210": [0.94, 0.93, 0.93, 1.26, 2.03, 2.22, 2.15]}}, "r²SCAN": {"distance_along_it_angstrom": [0.0, 1.09, 2.19, 3.48, 4.39, 5.08, 6.56], "uncorrected_energy_eV": [0.0, 0.17, 0.53, 1.71, 1.45, 1.38, 1.33], "lengths_angstrom": {"Si131–O190": [1.61, 1.62, 1.63, 1.78, 1.9, 1.98, 2.8], "Si131–F209": [3.63, 3.3, 2.81, 1.87, 1.66, 1.65, 1.6], "O190–H210": [2.77, 2.4, 1.98, 1.11, 0.98, 0.98, 0.97], "F209–H210": [0.94, 0.93, 0.93, 1.28, 2.02, 2.24, 2.16]}}}, "hydrogen's_vibrations_in_r²SCAN": {"moving_atoms_with_all_others_held": ["H210"], "harmonic_modes_per_cm": {"start": [596, 688, 3500], "top": [548, 1214, 2007], "end": [573, 886, 3635]}, "note": "The top's unstable mode needs atoms that are held here, so it isn't among these, and the top's zero-point term keeps a mode too many.", "zero_point_energy_to_add_eV": {"barrier": {"H": -0.063, "D": -0.044}, "reverse_barrier": {"H": -0.082, "D": -0.058}, "reaction_energy": {"H": 0.019, "D": 0.014}}}, "rates": {"about": "Estimates as (kT/h) exp(−barrier/kT), with any zero-point term above, and with no entropy or tunnelling. They are for atoms that already lie as at that end, so the supply of a reactant isn't in them. A barrier under 0.15 eV has none, nor has a path with no top between its ends, or an end that is held or that lies over a dip. The isotope ratio is from the harmonic partition functions of the modes above. An error of 0.1 eV is a factor of 18 at 125 °C, and of 6 at 400 °C.", "forward at 125 °C": {"log10_per_second": {"HSE06": -7.7, "HISS": -8.8, "r²SCAN": -7.9, "r²SCAN+rVV10": -8.1, "RPBE": -7.0}, "spread_in_decades": 1.8, "rate_over_that_with_D_for_every_moving_H": 1.8}, "forward at 400 °C": {"log10_per_second": {"HSE06": 1.0, "HISS": 0.3, "r²SCAN": 0.8, "r²SCAN+rVV10": 0.7, "RPBE": 1.3}, "spread_in_decades": 1.0, "rate_over_that_with_D_for_every_moving_H": 1.4}, "reverse at 125 °C": {"log10_per_second": {"HSE06": 9.3, "HISS": 8.9, "r²SCAN": 9.1, "r²SCAN+rVV10": 8.9, "RPBE": 10.2}, "spread_in_decades": 1.3, "rate_over_that_with_D_for_every_moving_H": 2.1}, "reverse at 400 °C": {"log10_per_second": {"HSE06": 11.0, "HISS": 10.8, "r²SCAN": 10.9, "r²SCAN+rVV10": 10.8, "RPBE": 11.5}, "spread_in_decades": 0.7, "rate_over_that_with_D_for_every_moving_H": 1.5}}, "electrons_in_HSE06": {"gap of Si₀.₇₅Ge₀.₂₅, eV": 0.91, "start": {"iao_charges": {"F209": -0.49, "H210": 0.46, "Si131": 1.83, "O190": -0.9}}, "top": {"iao_charges": {"F209": -0.54, "H210": 0.43, "Si131": 1.83, "O190": -0.8}}, "end": {"iao_charges": {"F209": -0.54, "H210": 0.4, "Si131": 1.88, "O190": -0.82}}}, "ends_in_HSE06": {"start": [{"atom": "F209", "bonds_angstrom": {"H210": 0.938}}, {"atom": "H210", "bonds_angstrom": {"F209": 0.938}}, {"atom": "Si131", "bonds_angstrom": {"O190": 1.613, "O204": 1.613, "O196": 1.626, "O191": 1.628}, "bond_angles_degrees": [107.0, 107.7, 109.2, 110.2, 111.1, 111.5]}, {"atom": "O190", "bonds_angstrom": {"Si131": 1.613, "Si99": 1.624}, "bond_angles_degrees": [148.7]}], "end": [{"atom": "F209", "bonds_angstrom": {"Si131": 1.595}}, {"atom": "H210", "bonds_angstrom": {"O190": 0.962}}, {"atom": "Si131", "bonds_angstrom": {"O191": 1.588, "F209": 1.595, "O204": 1.608, "O196": 1.617}, "bond_angles_degrees": [94.6, 104.4, 107.8, 110.8, 116.8, 122.5]}, {"atom": "O190", "bonds_angstrom": {"H210": 0.962, "Si99": 1.661}, "bond_angles_degrees": [114.2]}]}, "near_atoms_in_HSE06_angstrom": {"start": {"H210": [0.55, -1.84, -0.35], "O190": [-0.37, 0.73, -0.77], "F209": [-0.23, -2.17, 0.05], "Si131": [-1.72, 1.14, 0.0], "Si99": [0.34, 0.07, -2.07], "O208": [1.52, -0.96, -1.5], "O204": [-1.3, 1.58, 1.49], "O191": [-2.76, -0.11, 0.02], "O183": [1.59, 0.66, 2.61], "O196": [-2.38, 2.43, -0.73], "O166": [0.1, -1.62, 2.74], "O200": [3.27, 1.01, 0.64], "Ge91": [-1.27, -1.12, -3.35], "H109": [-2.78, -2.51, -0.85], "Si117": [3.09, 1.13, 2.25], "Si98": [2.75, -1.93, -2.11], "Si134": [-1.42, 2.87, 2.46], "Si92": [1.38, 1.64, -3.45], "Si102": [-2.27, -2.9, -2.17], "Si124": [0.33, -3.24, 2.82], "O108": [0.89, -3.91, -1.74], "Si105": [3.87, 2.05, -0.5], "O177": [-0.85, -4.01, 2.06], "Si125": [-4.34, -0.5, 0.25], "O203": [3.55, -2.54, -0.83], "Si100": [2.51, 3.09, -2.04], "O157": [1.77, -3.57, 2.14], "H106": [1.56, 4.02, -1.36], "Si104": [-2.95, 3.22, -2.05], "Si97": [-0.63, -4.48, -1.63], "O197": [-1.09, -5.16, -0.25]}, "top, those over 0.1 Å from the start": {"H210": [0.0, 0.0, 0.0], "O190": [-0.15, 0.77, -0.78], "F209": [-0.82, -0.5, 0.82], "Si131": [-1.67, 0.99, 0.1], "Si99": [0.44, 0.07, -2.21], "O208": [1.59, -0.92, -1.6], "O204": [-1.35, 1.72, 1.5], "O191": [-2.93, -0.02, -0.13], "O196": [-2.18, 2.31, -0.8], "O166": [0.11, -1.66, 2.88], "Si134": [-1.43, 2.96, 2.51], "Si92": [1.43, 1.68, -3.54], "O177": [-0.83, -3.91, 1.95], "Si125": [-4.44, -0.5, 0.2], "Si104": [-2.88, 3.14, -2.02]}, "end, those over 0.1 Å from the start": {"H210": [0.89, 1.06, 0.01], "O190": [0.7, 1.4, -0.87], "F209": [-0.87, -0.18, -0.07], "Si131": [-1.88, 1.01, 0.22], "Si99": [0.72, 0.25, -2.07], "O208": [1.75, -0.91, -1.54], "O204": [-1.35, 1.67, 1.58], "O191": [-3.16, 0.08, 0.33], "O183": [1.48, 0.77, 2.56], "O196": [-2.14, 2.21, -0.84], "O166": [0.05, -1.52, 2.56], "Ge91": [-1.09, -0.96, -3.2], "H109": [-2.68, -2.41, -0.78], "Si117": [3.02, 1.21, 2.3], "Si98": [2.83, -1.99, -2.13], "Si134": [-1.48, 2.99, 2.52], "Si92": [1.58, 1.69, -3.65], "Si102": [-2.17, -2.79, -2.11], "Si124": [0.25, -3.14, 2.71], "O177": [-0.88, -3.86, 1.83], "Si125": [-4.64, -0.53, 0.31], "O203": [3.63, -2.69, -0.9], "Si100": [2.58, 3.12, -2.11], "H106": [1.6, 4.08, -1.55], "Si104": [-2.83, 3.11, -2.05], "O197": [-1.16, -5.23, -0.32]}}, "other_routes_in_r²SCAN": ["Its top lies 0.08 eV under the given one's, and in it Si131–O190 doesn't change as named."], "run_times": ["r²SCAN relaxation in our DFT code (208 atoms): 37 s on 16 vCPUs (AMD EPYC).", "r²SCAN single point with a search for lower states in our DFT code, 4 runs (208 to 210 atoms): 97 to 338 s each on 16 vCPUs (AMD EPYC, Intel Xeon).", "sketches of the reaction's routes from a model of springs: 4 s on 2 vCPUs (AMD EPYC).", "searches for saddles and their ends with a learned potential, and not DFT (210 atoms): 107 s on one shared H100.", "r²SCAN single point in our DFT code, 4 runs (210 atoms): 29 to 58 s each on 16 vCPUs (AMD EPYC, AMD EPYC 9755, Intel Xeon).", "r²SCAN relaxation of a reaction's end in our DFT code, 8 runs (210 atoms): 80 to 178 s each on 16 vCPUs (AMD EPYC, AMD EPYC 9755, Intel Xeon).", "search of the reaction's routes with the learned potential PET-MAD (210 atoms): 664 s on 16 vCPUs (AMD EPYC).", "r²SCAN elastic band in our DFT code, 2 runs (210 atoms): 1,089 to 1,270 s each on 16 vCPUs (AMD EPYC 9755, Intel Xeon).", "HSE06 relaxation in our DFT code (208 atoms): 221 s on 16 vCPUs (AMD EPYC).", "HSE06 single point with a search for lower states in our DFT code, 3 runs (208 to 210 atoms): 30 to 34 s each on one H100.", "HSE06 relaxation of a reaction's end in our DFT code, 2 runs (210 atoms): 206 to 290 s each on 16 vCPUs (AMD EPYC, AMD EPYC 9755).", "HSE06 elastic band in our DFT code (210 atoms): 3,911 s on 32 vCPUs (Intel Xeon).", "HSE06 single point with a search for lower states in our DFT code (210 atoms): 484 s on 32 vCPUs (AMD EPYC).", "HISS single point with a search for lower states in our DFT code, 2 runs (210 atoms): 45 s each on one H100.", "HISS single point with a search for lower states in our DFT code (208 atoms): 58 s on one H200.", "HISS single point with a search for lower states in our DFT code (210 atoms): 1,133 s on 32 vCPUs (AMD EPYC 9755).", "RPBE single point with a search for lower states in our DFT code, 4 runs (208 to 210 atoms): 51 to 121 s each on 16 vCPUs (AMD EPYC, Intel Xeon).", "r²SCAN+rVV10 single point with a search for lower states in our DFT code, 4 runs (208 to 210 atoms): 75 to 99 s each on 16 vCPUs (AMD EPYC).", "r²SCAN displacements of hydrogen in our DFT code, 3 runs (210 atoms): 99 to 172 s each on 16 vCPUs (AMD EPYC, Intel Xeon)."]}